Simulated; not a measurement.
{"formula": "Ba3ZrNb2O9", "space_group": "P-3m1", "property": "Raman spectrum", "method": {"name": "harmonic modes at Γ, from force constants by displacements in r²SCAN", "program": "The DFT code, with our own scripts for the modes and their symmetries", "known_error": "In our tests on 8 metals, half of 23 measured Raman lines were met within 2.1%, but three were 13 to 15% off."}, "notes": ["Only a few kinds of bond are examined in naming a mode's motion, so it may also stretch others.", "The lines' areas aren't calculated.", "Scattering by magnons is left out.", "The k-points can move a metal's low modes far: in our tests a denser mesh raised one by half in one metal, and made a large imaginary one real in another.", "The remaining notes are on the crystal's structure and ground state.", "Without a U, r²SCAN can turn an insulating oxide or halide with moments into a metal.", "r²SCAN can give a metal moments that are too large, or that the real one lacks, and can choose the wrong order."], "caution": "Some of these results are doubtful; see the notes after them.", "structure": {"cell": {"a": 5.849, "c": 7.158}, "sites": [["Ba", "1a", 0, 0, 0], ["Ba", "2d", "1/3", "2/3", 0.3339], ["Zr", "1b", 0, 0, 0.5], ["Nb", "2d", "1/3", "2/3", 0.8378], ["O", "3e", 0.5, 0, 0], ["O", "6i", 0.1695, 0.8305, 0.6713]], "relaxed_in": "r²SCAN", "starting_structure": "a calculated one, made by putting other elements into a structure from the Materials Project or the Crystallography Open Database and relaxing it with the learned potential PET-OMat"}, "values": {"lines_allowed_by_symmetry": 9, "strongest_line_cm-1": null, "strongest_line_percent_of_area": null, "strongest_line_efficiency_1e-9_per_cm_per_sr": null, "total_efficiency_1e-9_per_cm_per_sr": null, "lines": [{"frequency_cm-1": 98, "symmetry": "A1g", "kinetic_energy_and_motion": "Ba 96%"}, {"frequency_cm-1": 104, "symmetry": "Eg", "kinetic_energy_and_motion": "Ba 97%"}, {"frequency_cm-1": 175, "symmetry": "Eg", "kinetic_energy_and_motion": "O 80%, Nb 18%"}, {"frequency_cm-1": 260, "symmetry": "A1g", "kinetic_energy_and_motion": "Nb 85%"}, {"frequency_cm-1": 293, "symmetry": "Eg", "kinetic_energy_and_motion": "Nb 73%, O 26%"}, {"frequency_cm-1": 372, "symmetry": "Eg", "kinetic_energy_and_motion": "O 94%"}, {"frequency_cm-1": 413, "symmetry": "A1g", "kinetic_energy_and_motion": "O 90%"}, {"frequency_cm-1": 544, "symmetry": "Eg", "kinetic_energy_and_motion": "O 100%; stretches Nb–O and Zr–O"}, {"frequency_cm-1": 704, "symmetry": "A1g", "kinetic_energy_and_motion": "O 99%; stretches Nb–O and Zr–O"}], "optical_modes_by_where_symmetry_allows_them": {"Raman": "4A1g + 5Eg", "infrared": "7A2u + 9Eu", "neither Raman nor infrared": "2A1u + A2g"}}, "ground_state": {"method": "r²SCAN", "program": "dft", "energy_above_hull_meV_per_atom": 13, "magnetic_order": "ferromagnetic", "kind_of_order_is_decided_in_this_method": false}, "notes_on_the_results": {"notes": ["The run for the vibrations, on its own k-mesh and smearing, lost the crystal's weak moments. The largest, on Nb, went from 0.109 to 0.000 μB. So these frequencies aren't those of the crystal's own magnetic state, which may have others.", "In r²SCAN the crystal has no gap, so any laser would be in resonance.", "A separate calculation of its harmonic spectrum, by frozen waves, found no imaginary mode at its own wavevectors.", "The remaining notes are on the crystal's structure and ground state.", "The magnetic order is undecided, since the lowest states are too close to rank with confidence.", "The ground state's Fermi level lies about 0.8 eV above a gap of about 2.9 eV, with 2 electrons between them for every 15 atoms."]}, "run_times": {"this_property": ["r²SCAN finite-difference Γ-point phonons with their ground state (15 atoms, 525 k-points, spin-polarised): 16 min on 16 vCPUs (Intel Xeon)."]}}